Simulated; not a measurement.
{"formula": "TlGaCl4", "space_group": "Pnma", "property": "infrared spectrum", "method": {"name": "r²SCAN+rVV10, from the harmonic vibrations at Γ and the Born charges, with the response to a field in r²SCAN", "program": "dft", "known_error": "In our tests of r²SCAN on 200 measured infrared and Raman lines of 41 crystals, half of the frequencies were within 1.6% and nine in ten within 7%, soft ones worst, but no intensity was compared with a measurement."}, "notes": ["By symmetry, the optical modes are 11Ag + 7B1g + 11B2g + 7B3g, seen in Raman spectra alone; 10B1u + 6B2u + 10B3u, seen in infrared spectra alone; and 7Au, seen in neither.", "Only a few kinds of bond are examined in naming a mode's motion, so it may also stretch others.", "The lines are at their harmonic, transverse frequencies, and a negative one is imaginary. Stability away from Γ wasn't calculated. Intensities are areas, averaged over directions and for a mole of the formula as it's written. A relative one has the largest as 100, and is null where symmetry forbids the line. Brackets give the direction of the field that is absorbed. Only the main shares of the kinetic energy are given.", "The values leave out spin–orbit coupling.", "The remaining notes are on the crystal's structure and ground state.", "Without spin–orbit coupling, the gap in r²SCAN+rVV10 of a halide of Tl or Pb is typically about 10% too narrow.", "With spin–orbit coupling a gap in r²SCAN+rVV10 is usually too narrow, so it needn't be nearer the real one than the gap without."], "values": {"infrared_active_lines": 26, "strongest_line_cm-1": null, "as_calculated_for_the_unstable_structure": {"strongest_line_cm-1": 360, "its_intensity_km_per_mol": 209, "total_intensity_km_per_mol": 797, "highest_polar_longitudinal_frequency_cm-1": 401, "lines": [{"frequency_cm-1": -22, "symmetry": "B2u (∥ b)", "relative_intensity": 6, "raman_active": false, "kinetic_energy": "Cl 69%, Tl 25%"}, {"frequency_cm-1": -17, "symmetry": "B3g", "relative_intensity": null, "raman_active": true, "kinetic_energy": "Tl 72%, Cl 27%"}, {"frequency_cm-1": -15, "symmetry": "B1g", "relative_intensity": null, "raman_active": true, "kinetic_energy": "Tl 66%, Cl 30%"}, {"frequency_cm-1": -11, "symmetry": "Au", "relative_intensity": null, "raman_active": false, "kinetic_energy": "Tl 82%, Cl 18%"}, {"frequency_cm-1": 13, "symmetry": "B3u (∥ a)", "relative_intensity": 1, "raman_active": false, "kinetic_energy": "Tl 63%, Cl 36%"}, {"frequency_cm-1": 18, "symmetry": "Ag", "relative_intensity": null, "raman_active": true, "kinetic_energy": "Tl 86%"}, {"frequency_cm-1": 23, "symmetry": "B1u (∥ c)", "relative_intensity": 5, "raman_active": false, "kinetic_energy": "Cl 53%, Tl 33%"}, {"frequency_cm-1": 25, "symmetry": "B2g", "relative_intensity": null, "raman_active": true, "kinetic_energy": "Tl 86%"}, {"frequency_cm-1": 31, "symmetry": "Ag", "relative_intensity": null, "raman_active": true, "kinetic_energy": "Tl 86%"}, {"frequency_cm-1": 35, "symmetry": "Au", "relative_intensity": null, "raman_active": false, "kinetic_energy": "Cl 88%"}, {"frequency_cm-1": 37, "symmetry": "B1g", "relative_intensity": null, "raman_active": true, "kinetic_energy": "Cl 84%", "motion": "turns GaCl₄ groups"}, {"frequency_cm-1": 38, "symmetry": "B3u (∥ a)", "relative_intensity": 3, "raman_active": false, "kinetic_energy": "Tl 54%, Cl 37%"}, {"frequency_cm-1": 42, "symmetry": "Ag", "relative_intensity": null, "raman_active": true, "kinetic_energy": "Cl 69%, Tl 18%"}, {"frequency_cm-1": 44, "symmetry": "B3g", "relative_intensity": null, "raman_active": true, "kinetic_energy": "Cl 66%, Ga 19%, Tl 15%"}, {"frequency_cm-1": 47, "symmetry": "B1u (∥ c)", "relative_intensity": 0, "raman_active": false, "kinetic_energy": "Tl 89%"}, {"frequency_cm-1": 49, "symmetry": "B2g", "relative_intensity": null, "raman_active": true, "kinetic_energy": "Tl 42%, Cl 40%, Ga 18%"}, {"frequency_cm-1": 53, "symmetry": "B1u (∥ c)", "relative_intensity": 6, "raman_active": false, "kinetic_energy": "Cl 51%, Tl 25%, Ga 24%"}, {"frequency_cm-1": 54, "symmetry": "B2g", "relative_intensity": null, "raman_active": true, "kinetic_energy": "Tl 51%, Cl 43%"}, {"frequency_cm-1": 55, "symmetry": "B3g", "relative_intensity": null, "raman_active": true, "kinetic_energy": "Cl 76%, Ga 15%"}, {"frequency_cm-1": 55, "symmetry": "B1g", "relative_intensity": null, "raman_active": true, "kinetic_energy": "Cl 60%, Ga 25%", "motion": "shifts GaCl₄ groups"}, {"frequency_cm-1": 55, "symmetry": "Au", "relative_intensity": null, "raman_active": false, "kinetic_energy": "Cl 85%"}, {"frequency_cm-1": 56, "symmetry": "B2u (∥ b)", "relative_intensity": 13, "raman_active": false, "kinetic_energy": "Cl 73%, Tl 23%"}, {"frequency_cm-1": 59, "symmetry": "B3u (∥ a)", "relative_intensity": 4, "raman_active": false, "kinetic_energy": "Cl 55%, Ga 33%", "motion": "shifts GaCl₄ groups"}, {"frequency_cm-1": 60, "symmetry": "Au", "relative_intensity": null, "raman_active": false, "kinetic_energy": "Cl 84%, Tl 16%", "motion": "turns GaCl₄ groups"}, {"frequency_cm-1": 66, "symmetry": "Ag", "relative_intensity": null, "raman_active": true, "kinetic_energy": "Cl 60%, Ga 39%", "motion": "shifts GaCl₄ groups"}, {"frequency_cm-1": 67, "symmetry": "B3u (∥ a)", "relative_intensity": 13, "raman_active": false, "kinetic_energy": "Cl 66%, Tl 20%"}, {"frequency_cm-1": 69, "symmetry": "B3g", "relative_intensity": null, "raman_active": true, "kinetic_energy": "Cl 96%", "motion": "turns GaCl₄ groups"}, {"frequency_cm-1": 71, "symmetry": "B2g", "relative_intensity": null, "raman_active": true, "kinetic_energy": "Cl 60%, Ga 24%, Tl 16%", "motion": "shifts GaCl₄ groups"}, {"frequency_cm-1": 75, "symmetry": "B2u (∥ b)", "relative_intensity": 0, "raman_active": false, "kinetic_energy": "Cl 97%", "motion": "turns GaCl₄ groups"}, {"frequency_cm-1": 77, "symmetry": "B1g", "relative_intensity": null, "raman_active": true, "kinetic_energy": "Cl 93%", "motion": "turns GaCl₄ groups"}, {"frequency_cm-1": 81, "symmetry": "Ag", "relative_intensity": null, "raman_active": true, "kinetic_energy": "Cl 66%, Ga 26%"}, {"frequency_cm-1": 83, "symmetry": "B2g", "relative_intensity": null, "raman_active": true, "kinetic_energy": "Cl 77%, Ga 22%", "motion": "shifts GaCl₄ groups"}, {"frequency_cm-1": 91, "symmetry": "B1u (∥ c)", "relative_intensity": 0, "raman_active": false, "kinetic_energy": "Cl 74%, Ga 25%"}, {"frequency_cm-1": 115, "symmetry": "B2g", "relative_intensity": null, "raman_active": true, "kinetic_energy": "Cl 86%", "motion": "bends GaCl₄ groups"}, {"frequency_cm-1": 116, "symmetry": "B1u (∥ c)", "relative_intensity": 5, "raman_active": false, "kinetic_energy": "Cl 97%", "motion": "bends GaCl₄ groups"}, {"frequency_cm-1": 120, "symmetry": "B3g", "relative_intensity": null, "raman_active": true, "kinetic_energy": "Cl 99%", "motion": "bends GaCl₄ groups"}, {"frequency_cm-1": 120, "symmetry": "Ag", "relative_intensity": null, "raman_active": true, "kinetic_energy": "Cl 96%", "motion": "bends GaCl₄ groups"}, {"frequency_cm-1": 123, "symmetry": "Au", "relative_intensity": null, "raman_active": false, "kinetic_energy": "Cl 81%, Ga 19%", "motion": "bends GaCl₄ groups"}, {"frequency_cm-1": 125, "symmetry": "B2u (∥ b)", "relative_intensity": 2, "raman_active": false, "kinetic_energy": "Cl 95%", "motion": "bends GaCl₄ groups"}, {"frequency_cm-1": 126, "symmetry": "B3u (∥ a)", "relative_intensity": 0, "raman_active": false, "kinetic_energy": "Cl 97%", "motion": "bends GaCl₄ groups"}, {"frequency_cm-1": 130, "symmetry": "B1g", "relative_intensity": null, "raman_active": true, "kinetic_energy": "Cl 94%", "motion": "bends GaCl₄ groups"}, {"frequency_cm-1": 130, "symmetry": "Au", "relative_intensity": null, "raman_active": false, "kinetic_energy": "Cl 80%, Ga 19%", "motion": "bends GaCl₄ groups"}, {"frequency_cm-1": 135, "symmetry": "B2u (∥ b)", "relative_intensity": 15, "raman_active": false, "kinetic_energy": "Cl 68%, Ga 31%", "motion": "bends GaCl₄ groups"}, {"frequency_cm-1": 145, "symmetry": "B1g", "relative_intensity": null, "raman_active": true, "kinetic_energy": "Cl 74%, Ga 25%", "motion": "bends GaCl₄ groups"}, {"frequency_cm-1": 148, "symmetry": "B3g", "relative_intensity": null, "raman_active": true, "kinetic_energy": "Cl 71%, Ga 29%", "motion": "bends GaCl₄ groups"}, {"frequency_cm-1": 150, "symmetry": "B1u (∥ c)", "relative_intensity": 12, "raman_active": false, "kinetic_energy": "Cl 74%, Ga 24%", "motion": "bends GaCl₄ groups"}, {"frequency_cm-1": 150, "symmetry": "B3u (∥ a)", "relative_intensity": 0, "raman_active": false, "kinetic_energy": "Cl 72%, Ga 27%", "motion": "bends GaCl₄ groups"}, {"frequency_cm-1": 151, "symmetry": "Ag", "relative_intensity": null, "raman_active": true, "kinetic_energy": "Cl 77%, Ga 22%", "motion": "bends GaCl₄ groups"}, {"frequency_cm-1": 155, "symmetry": "Ag", "relative_intensity": null, "raman_active": true, "kinetic_energy": "Cl 80%, Ga 20%", "motion": "bends GaCl₄ groups"}, {"frequency_cm-1": 156, "symmetry": "B3u (∥ a)", "relative_intensity": 30, "raman_active": false, "kinetic_energy": "Cl 73%, Ga 26%", "motion": "bends GaCl₄ groups"}, {"frequency_cm-1": 158, "symmetry": "B2g", "relative_intensity": null, "raman_active": true, "kinetic_energy": "Cl 77%, Ga 21%", "motion": "bends GaCl₄ groups"}, {"frequency_cm-1": 168, "symmetry": "B1u (∥ c)", "relative_intensity": 0, "raman_active": false, "kinetic_energy": "Cl 84%, Ga 15%", "motion": "bends GaCl₄ groups"}, {"frequency_cm-1": 173, "symmetry": "B2g", "relative_intensity": null, "raman_active": true, "kinetic_energy": "Cl 82%, Ga 17%", "motion": "bends GaCl₄ groups"}, {"frequency_cm-1": 346, "symmetry": "B3u (∥ a)", "relative_intensity": 0, "raman_active": false, "kinetic_energy": "Cl 100%", "motion": "stretches Ga–Cl symmetrically"}, {"frequency_cm-1": 347, "symmetry": "B2g", "relative_intensity": null, "raman_active": true, "kinetic_energy": "Cl 100%", "motion": "stretches Ga–Cl symmetrically"}, {"frequency_cm-1": 350, "symmetry": "Ag", "relative_intensity": null, "raman_active": true, "kinetic_energy": "Cl 97%", "motion": "stretches Ga–Cl symmetrically"}, {"frequency_cm-1": 352, "symmetry": "B1u (∥ c)", "relative_intensity": 2, "raman_active": false, "kinetic_energy": "Cl 100%", "motion": "stretches Ga–Cl symmetrically"}, {"frequency_cm-1": 360, "symmetry": "B2u (∥ b)", "relative_intensity": 100, "raman_active": false, "kinetic_energy": "Cl 64%, Ga 36%", "motion": "stretches Ga–Cl antisymmetrically"}, {"frequency_cm-1": 362, "symmetry": "Au", "relative_intensity": null, "raman_active": false, "kinetic_energy": "Cl 64%, Ga 36%", "motion": "stretches Ga–Cl antisymmetrically"}, {"frequency_cm-1": 367, "symmetry": "B1g", "relative_intensity": null, "raman_active": true, "kinetic_energy": "Cl 65%, Ga 35%", "motion": "stretches Ga–Cl antisymmetrically"}, {"frequency_cm-1": 368, "symmetry": "B1u (∥ c)", "relative_intensity": 78, "raman_active": false, "kinetic_energy": "Cl 63%, Ga 37%", "motion": "stretches Ga–Cl antisymmetrically"}, {"frequency_cm-1": 370, "symmetry": "B3g", "relative_intensity": null, "raman_active": true, "kinetic_energy": "Cl 64%, Ga 36%", "motion": "stretches Ga–Cl antisymmetrically"}, {"frequency_cm-1": 370, "symmetry": "Ag", "relative_intensity": null, "raman_active": true, "kinetic_energy": "Cl 65%, Ga 35%", "motion": "stretches Ga–Cl antisymmetrically"}, {"frequency_cm-1": 378, "symmetry": "B3u (∥ a)", "relative_intensity": 60, "raman_active": false, "kinetic_energy": "Cl 63%, Ga 37%", "motion": "stretches Ga–Cl antisymmetrically"}, {"frequency_cm-1": 380, "symmetry": "Ag", "relative_intensity": null, "raman_active": true, "kinetic_energy": "Cl 66%, Ga 34%", "motion": "stretches Ga–Cl antisymmetrically"}, {"frequency_cm-1": 381, "symmetry": "B2g", "relative_intensity": null, "raman_active": true, "kinetic_energy": "Cl 61%, Ga 39%", "motion": "stretches Ga–Cl antisymmetrically"}, {"frequency_cm-1": 383, "symmetry": "B3u (∥ a)", "relative_intensity": 22, "raman_active": false, "kinetic_energy": "Cl 66%, Ga 34%", "motion": "stretches Ga–Cl antisymmetrically"}, {"frequency_cm-1": 388, "symmetry": "B2g", "relative_intensity": null, "raman_active": true, "kinetic_energy": "Cl 64%, Ga 36%", "motion": "stretches Ga–Cl antisymmetrically"}, {"frequency_cm-1": 393, "symmetry": "B1u (∥ c)", "relative_intensity": 2, "raman_active": false, "kinetic_energy": "Cl 61%, Ga 39%", "motion": "stretches Ga–Cl antisymmetrically"}]}}, "structure": {"cell": {"a": 10.564, "b": 6.959, "c": 9.275}, "sites": [["Tl", "4c", 0.1923, 0.25, 0.2113], ["Ga", "4c", 0.066, 0.25, 0.6869], ["Cl", "4c", 0.2409, 0.25, 0.5625], ["Cl", "4c", 0.3971, 0.25, 0.9471], ["Cl", "8d", 0.0675, -0.0016, 0.8275]], "relaxed_in": "r²SCAN+rVV10", "starting_structure": "a calculated one from the Materials Project"}, "ground_state": {"method": "r²SCAN+rVV10", "program": "dft", "energy_above_hull_meV_per_atom": 0, "magnetic_order": "none"}, "notes_on_the_results": {"notes": ["No line or strength counts as a value, since the structure is unstable.", "The Born charges, as means over directions and each element's atoms, are 1.78 for Tl, 2.60 for Ga and −1.10 for Cl. A line's dipole needn't follow from the mean Born charges, since their principal values run from −1.82 to −0.62 for Cl.", "An imaginary frequency means that in r²SCAN+rVV10 the crystal would distort along that vibration. Moving the atoms along the vibration at 22i cm⁻¹ would lower the space group to Pna2_1."]}, "run_times": {"this_property": ["r²SCAN+rVV10 finite-difference Γ-point phonons with their ground state (24 atoms, 16 k-points): 2.1 min on 16 vCPUs (AMD EPYC).", "r²SCAN DFPT permittivity and Born charges with their ground state (24 atoms, 16 k-points, further k-points of its own for the field's response): 33 s on 16 vCPUs (AMD EPYC).", "Together these used 42 vCPU-minutes."]}}